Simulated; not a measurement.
{"material": "amorphous As₁₃Ge₁₃Se₇₄", "family": "infrared chalcogenide glasses", "design": {"base": "Se", "second": "As", "second_percent": 13, "third": "Ge", "third_percent": 13, "fourth": null, "fourth_percent": 0}, "nominal_atomic_percent": {"As": 13.0, "Ge": 13.0, "Se": 74.0}, "method": "A learned potential (a NEP) cooled 6 melts of about 100 atoms (starting temperature 1200 K) at 0.7 K/ps, under 0.3 GPa, and another, PET-MAD, annealed them. r²SCAN+rVV10 then relaxed each glass's atoms and volume at 0 K. The melts were cooled under a load, which was chosen to bring six trial glasses near their measured densities. So fast a quench leaves more disorder than a real glass has, and the composition may really crystallise or unmix. VASP then calculated the cells in r²SCAN+rVV10 at one k-point, without spin. A cell counts as relaxed if no force is over 0.15 eV/Å. A learned potential proposes how the ions follow a strain or a field, and directions in which it slides are pinned. That can leave one cell's modulus a fifth too high. The moduli are Voigt's averages, an upper bound. Neighbours are counted within 0.4 Å of the sum of their covalent radii but not across four-membered rings, and their means are over the atoms. The mean bond length averages each kind of bond's median. The formation energy is from the elements' crystals and molecules, whose runs had their own cutoff and k-meshes, with no correction. The electrons' responses are plain r²SCAN's. The spectrum is of independent electrons on a finer mesh, with the empty bands raised by HSE06's shift. Tauc's line is fitted where α is 100,000 to 400,000 per cm. The index is at 1550 nm, from that spectrum alone. The index leaves out the defects' absorption, below the Tauc gap or under 0.25 eV in r²SCAN. A nearly gapless cell's index can be a fifth from the others'.", "check_against_measurements": {"summary": "Against measurements on chalcogenide films and glasses, this method's mean error, and its root-mean-square error in a change, were: density 3% low and 4% (32 cases, and 1 with no value); Young's modulus 14% low and 20% (32 cases); index 7% high and 11% (18 cases); dielectric constant κ 4% high and 24% (8 cases, and 2 with no value); Tauc gap 22% low and 29% (27 cases). Over amorphous materials of all sorts, they were 1% high and 2% for 50 bond lengths, and 1% high and 13% for 53 coordination numbers. Between like materials the Tauc gap did no better than predicting no change. There were too few cases to judge dielectric constant κ. No formation energy or thermal conductivity was compared.", "properties": {"density": {"bar": "met", "least_change_taken_as_resolved": "10%"}, "Young's modulus": {"bar": "missed, with an error in a change of 20%, against a bar of 13% and 44% for predicting no change", "least_change_taken_as_resolved": "22%"}, "refractive index": {"bar": "missed, with an error in a change of 11%, against a bar of 3.5% and 22% for predicting no change", "least_change_taken_as_resolved": "13%"}, "mean bond length": {"bar": "missed, with an error in a change of 2.7% among films, against a bar of 2% and 22% for predicting no change", "least_change_taken_as_resolved": "4%"}, "mean coordination number": {"bar": "missed, with an error in a change of 13% (15% among films), against a bar of 10% and 69% for predicting no change", "least_change_taken_as_resolved": "17%"}}, "failed": {"Tauc gap, between like materials": "an error in a change of 29%, against a bar of 9% and 24% for predicting no change"}}, "remarks": ["Tauc's line is fitted to the cells' mean r²SCAN spectrum of independent electrons, raised by that much, where α is 100,000 to 400,000 cm⁻¹."], "density_g_per_cm3": {"mean": 4.221, "standard_error": 0.029, "cells": 6}, "youngs_modulus_gpa": {"mean": 12.749, "standard_error": 0.699, "cells": 6}, "refractive_index": {"mean": 2.596, "standard_error": 0.035, "cells": 4}, "static_dielectric_constant": {"mean": 9.552, "standard_error": 0.949, "cells": 4}, "tauc_gap_ev": {"mean": 1.703, "standard_error": 0.04, "cells": 4}, "mean_coordination": {"mean": 2.387, "standard_error": 0.004, "cells": 6}, "mean_bond_length_angstrom": {"mean": 2.39, "standard_error": 0.001, "cells": 6}, "formation_energy_ev_per_atom": {"mean": -0.072, "standard_error": 0.004, "cells": 6}, "reuss_lower_bound_on_youngs_modulus_gpa": 10.464, "neighbours": {"As": {"As": {"number": 0.026, "median_distance_angstrom": 2.533}, "Se": {"number": 2.974, "median_distance_angstrom": 2.43}}, "Ge": {"Se": {"number": 4.0, "median_distance_angstrom": 2.382}}, "Se": {"As": {"number": 0.523, "median_distance_angstrom": 2.43}, "Ge": {"number": 0.703, "median_distance_angstrom": 2.382}, "Se": {"number": 0.77, "median_distance_angstrom": 2.351}}}, "spectrum": {"note": "Near and below the gap it includes the defect states that so fast a quench leaves.", "photon_energy_ev": [0.7, 1.2, 1.7, 2.2, 2.7, 3.2, 3.7, 4.2, 4.7], "epsilon_2": [0.097, 0.403, 0.22, 1.469, 4.21, 6.518, 7.344, 7.297, 7.198]}, "notes_on_the_results": {"remarks": ["HSE06's highest filled and lowest empty levels at Γ, which may be a defect's, lie 1.87, 2.11, 1.77, 0.51 eV apart in the cells. It puts the six levels on each side of the gap 0.57 eV further apart, on average, than r²SCAN does.", "The cells' own indices are 2.647, 2.498, 2.585, 2.650, and those cells' mean density is 4.225 g/cm³."]}, "run_times": ["melt and quench on a learned NEP in LAMMPS, and an anneal on PET-MAD-S 1.6, 6 runs (97 to 103 atoms): 1,355 to 1,510 s each on 4 vCPUs (AMD EPYC).", "r²SCAN+rVV10 relaxation in VASP, 6 runs (97 to 103 atoms): 477 to 3,151 s each on 16 vCPUs (AMD EPYC, Intel Xeon).", "r²SCAN response to a field in VASP, 4 runs (97 to 103 atoms): 1,748 to 3,655 s each on 16 vCPUs (AMD EPYC).", "r²SCAN+rVV10 force constants in VASP, 4 runs (97 to 103 atoms): 360 to 861 s each on 16 vCPUs (AMD EPYC, Intel Xeon).", "r²SCAN+rVV10 elastic constants in VASP, 6 runs (97 to 103 atoms): 619 to 3,198 s each on 16 vCPUs (AMD EPYC, Intel Xeon).", "HSE06 levels in VASP, 4 runs (97 to 103 atoms): 188 to 339 s each on 16 vCPUs (AMD EPYC).", "r²SCAN optical spectrum in VASP, 4 runs (97 to 103 atoms): 349 to 717 s each on 16 vCPUs (AMD EPYC, Intel Xeon)."]}